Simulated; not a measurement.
{"formula": "Ca2GeO4", "space_group": "I4/mmm", "property": "vacancy", "of": {"defect": "O vacancy", "site": ["O", "4c", 0, 0.5, 0], "charge": 0}, "method": {"name": "r²SCAN supercell, relaxed in a fixed cell", "program": "dft", "known_error": "In 25 pure metals the vacancy's energy was 0.3 eV from the measured one on average and up to 1.1 eV off, and O's in twelve oxides 0.8 eV and up to 1.9; no alloy or metallic compound was checked, and of magnetic compounds only two oxides, whose O vacancies were 0.3 and 0.9 eV too high."}, "notes": ["It is in a supercell of 84 atoms that repeats every 10.6 Å.", "In the compound the chemical potential of O is at most its element's, and wherever it is lower, the vacancy costs less by as much.", "Only the neutral defect was calculated, though in a crystal with a gap a charged one may cost less.", "An element's sites are numbered in the order in which the structure lists them.", "The remaining notes are on the crystal's structure and ground state.", "A real form can lie above another if it is made at high pressure or temperature. DFT can also misrank two forms, as r²SCAN puts rutile above anatase, and hcp Co above bcc.", "The gap in r²SCAN is typically 20 to 30% too narrow, by our tests."], "values": {"formation_energy_with_its_atom_put_in_its_element_eV": 4.98, "the_same_with_no_atom_moved_eV": 5.37, "element_as": "O₂ molecules", "change_of_net_moment_muB": 0.0}, "structure": {"cell": {"a": 3.73, "c": 11.706}, "sites": [["Ca", "4e", 0, 0, 0.3543], ["Ge", "2a", 0, 0, 0], ["O", "4c", 0, 0.5, 0], ["O", "4e", 0, 0, 0.1614]], "relaxed_in": "r²SCAN", "starting_structure": "a calculated one from the Materials Project"}, "ground_state": {"method": "r²SCAN", "program": "dft", "energy_above_hull_meV_per_atom": 99, "magnetic_order": "none"}, "notes_on_the_results": {"notes": ["Of the sites that DFT relaxed, the cheapest is O1.", "Relaxing moves the nearest atoms: 2 Ge by 0.21 Å inwards on average. The only distance that shortens by 0.4 Å or more, to under 3.6 Å, is Ge–Ge, from 3.73 to 3.31 Å.", "The crystal's gap in r²SCAN is 4.03 eV, and the vacancy leaves 2.0 electrons in it, about 1.4 eV above the valence band.", "A learned potential (PET-OMat) finds the crystal itself ready to distort, which may be its own error, so DFT started from the undistorted crystal. Other minima weren't looked for, and one may be lower. Also relaxed: O2, 0.48 eV higher (its largest move is Ge's 0.79 Å, its shortest new contact is Ca–Ge at 3.39 Å and its highest filled level lies about 0.6 eV above the valence band).", "The remaining notes are on the crystal's structure and ground state.", "The crystal lies 99 meV per atom above another structure of this formula, a measured one (COD 2104154) in space group Pnma."]}, "run_times": {"this_property": ["The learned potential PET-OMat, relaxations of a supercell with a vacancy (83 atoms, 2 defect positions): 86 s on 16 vCPUs (AMD EPYC).", "r²SCAN relaxation in a fixed cell, 3 runs (8 k-points): from 26 s (84 atoms, 5 steps) to 1.7 min (83 atoms, 12 steps) on 16 vCPUs (AMD EPYC), summing to 3.2 min.", "r²SCAN single point, 6 runs (83 atoms): from 17 s (8 k-points) to 42 s (8 k-points, spin-polarised) on 16 vCPUs (AMD EPYC), summing to 3.2 min.", "r²SCAN single point, 2 runs (7 atoms): 6 s (192 k-points) and 6 s (96 k-points) on 4 vCPUs (AMD EPYC).", "Together these used 2.1 vCPU-hours.", "Its runs, timed or not, include those on the perfect crystal, but not any shared ones behind its element's energy."]}}